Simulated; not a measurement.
{"formula": "Ag3CuIn4Te8", "space_group": "P-4", "property": "spin–orbit splittings at the band edges", "method": {"name": "r²SCAN with spin–orbit coupling", "program": "dft", "known_error": "In our tests on 11 semiconductors with no atom heavier than tellurium, r²SCAN's split-off energies were typically 5% under the measured ones (in Carrier and Wei, arXiv:cond-mat/0403409), while its gaps are usually too narrow, and its spin splittings have had only one test against measurement (Sakano et al., arXiv:1205.3005)."}, "notes": ["The bands, and so the gap, were made self-consistent with spin–orbit coupling, with no atom moved.", "The remaining notes are on the crystal's structure and ground state.", "The ground state's two gaps alone don't show whether spin–orbit coupling has inverted the bands.", "r²SCAN+rVV10 puts Cu's and Ag's filled d levels too high, so such a compound's gap is typically 0.6 to 1.1 eV too narrow, and can close.", "With spin–orbit coupling a gap in r²SCAN+rVV10 is usually too narrow, unless the bands are inverted, so it needn't be nearer the real one than the gap without."], "caution": "Some of these results are doubtful; see the notes after them.", "structure": {"cell": {"a": 6.39, "c": 12.734}, "sites": [["Ag", "1a", 0, 0, 0], ["Ag", "2g", 0, 0.5, 0.2578], ["Cu", "1d", 0.5, 0.5, 0.5], ["In", "1b", 0, 0, 0.5], ["In", "1c", 0.5, 0.5, 0], ["In", "2g", 0, 0.5, 0.7464], ["Te", "4h", 0.2424, 0.2506, 0.1276], ["Te", "4h", 0.2641, 0.7336, 0.3834]], "relaxed_in": "r²SCAN+rVV10", "starting_structure": "a calculated one from the Materials Project"}, "values": {"r²SCAN_gap_without_the_coupling_eV": 0.53, "r²SCAN_gap_with_the_coupling_eV": 0.34, "valence_top_at": "Γ", "conduction_bottom_at": "Γ", "valence_split_off_energy_eV": 0.58, "valence_spin_splitting_meV": 0, "valence_spin_splitting_coefficient_α_eV_Å": 0.1, "conduction_spin_splitting_meV": 0, "conduction_spin_splitting_coefficient_α_eV_Å": "under 0.05"}, "ground_state": {"method": "r²SCAN+rVV10", "program": "dft", "energy_above_hull_meV_per_atom": 5, "magnetic_order": "none"}, "notes_on_the_results": {"notes": ["In so narrow a gap the coupling may have inverted the bands, which this calculation doesn't check.", "r²SCAN's gap with the coupling, 0.34 eV, is well under HSE06's with spin–orbit coupling, 0.73, which can make the spin splittings many times too large.", "Without the coupling, the valence edge at Γ has three levels within 36 meV. With it, the second pair of levels there lies 19 meV lower than the first, and the third 595 meV lower. That fits one threefold level which the crystal field has split, with a split-off energy of 584 meV, though the levels' orbitals weren't examined.", "Without the coupling, the conduction edge isn't a threefold level that lies clear of the other bands, so it gets no split-off energy.", "Spins at the valence edge: the band's two branches lie within 1 meV of each other. Near Γ they part by 2αk, with a linear coefficient α of 0.10 eV Å across [0 0 1] and next to nothing along it. The spins turn the opposite way to k as k goes round the point, in Dresselhaus's pattern. Their component along any one axis makes up at most 50% of their squared length, with each direction of k weighted by its splitting squared. Rashba's pattern makes up 0% of the spins' squared length, with the same weights.", "Spins at the conduction edge: the band's two branches lie within 1 meV of each other. Near Γ they have no splitting that is linear in k, or one with a coefficient under 0.05 eV Å. The fit gives about 0.049, which is too small to be resolved here."]}, "run_times": {"this_property": ["r²SCAN single point, 2 runs (16 atoms): 14 s (16 k-points) and 37 s (64 k-points) on 4 vCPUs (AMD EPYC).", "r²SCAN single point with band energies (16 atoms, 64 k-points, bands at 54 k-points): 29 s on 16 vCPUs (AMD EPYC).", "r²SCAN single point with band energies (16 atoms, 64 k-points, bands at 3 k-points): 37 s on 4 vCPUs (AMD EPYC).", "r²SCAN+SOC single point with band energies (16 atoms, 36 k-points, with a search for the band edges over many further k-points): 97 s on 16 vCPUs (AMD EPYC).", "Together these used 39 vCPU-minutes."]}}